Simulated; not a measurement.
{"formula": "LuCrO2", "space_group": "P2/c", "property": "altermagnetism and spin splitting", "method": {"name": "r²SCAN+U (U = 1 eV on Cr)", "program": "dft", "known_error": "Its classing of a given order agreed with a second analysis for all 137 antiferromagnets in our tests, so it is as sure as the calculated order and structure."}, "notes": ["These values belong to the calculated collinear order, which may well not be the real one, and another order would have others.", "The remaining notes are on the crystal's structure and ground state.", "A non-collinear magnetic order, of which none was calculated, may be lower.", "In our tests on oxides, the gap in r²SCAN with a U missed measured ones by 0.5 eV on average, and was about as often too wide as too narrow.", "r²SCAN+U can choose the wrong magnetic order, or give one to a crystal that really has none."], "caution": "The crystal's structure or ground state is in some doubt; see the notes after the results.", "structure": {"cell": {"a": 6.365, "b": 3.387, "c": 5.868, "beta": 107.86}, "sites": [["Lu", "2e", 0, 0.2493, 0.25], ["Cr", "2f", 0.5, 0.719, 0.25], ["O", "4g", 0.1755, 0.2514, 0.6417]], "relaxed_in": "r²SCAN+U (U = 1 eV on Cr)", "starting_structure": "a calculated one from the Alexandria database"}, "values": {"is_altermagnet": false, "largest_spin_moment_within_a_sphere_μB": 3.11}, "ground_state": {"method": "r²SCAN+U", "program": "dft", "energy_above_hull_meV_per_atom": 236, "magnetic_order": "antiferromagnetic"}, "notes_on_the_results": {"notes": ["In the calculated order, spins are opposed in all of the Cr–Cr pairs at 3.29 Å and in all at 3.39 Å. The real crystal's pattern can be another.", "It isn't an altermagnet, since a translation takes one spin's atoms to the other's, which makes the two spins' bands the same at every k-point. None of the orders that were searched is one.", "The remaining notes are on the crystal's structure and ground state.", "The crystal's relaxation began in space group R-3m with 4 atoms in the primitive cell, and didn't keep that symmetry.", "The lowest calculated mixture of competing phases rests on the fitted energy of Cr, with which that metal's compounds are usually off by 0.1 eV for each of its atoms, and seldom by over 0.3. Alloys and other metal-rich compounds of Cr are left out in r²SCAN+U, and one of them might lower the mixture."]}}